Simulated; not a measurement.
{"formula": "SrFe2Ga9", "space_group": "P6/mmm", "property": "relaxed structure and formation energy", "method": {"name": "r²SCAN", "program": "dft", "known_error": "On magnetic metals in our tests, it missed measured formation enthalpies by 0.08 eV per atom and volumes by 2% on average. Its competing phases and elements may have used any of our builds. Put on one zero, their energies agreed within 0.13 meV per atom in nine of ten, but about one magnetic run in fifty ended in another state."}, "notes": ["A learned potential took the relaxation's first steps, and DFT finished it. No distortion of lower symmetry was looked for, except any that an order of spins or orbitals brings, so the crystal may be unstable against one.", "The hull is built from a list of measured and predicted phases of these elements, in the same method. Most of those were relaxed by a learned potential and then loosely by DFT, which in a few left the potential's cell as it was.", "In our tests the cohesive energies of 22 transition metals missed by 0.4 eV per atom on average, and a compound carries its elements' errors in proportion.", "The states at the Fermi level are averaged over about 0.1 eV.", "A label such as Ga1 counts that element's sites, in the structure's order.", "Our list of phases has no other structure of this formula, so none was compared.", "r²SCAN puts the magnetic metals Cr, Fe and Co too low in energy beside many of their compounds, so one that has been made can seem unstable, most of all where that element is among its competing phases. In our tests, the formation energies of CoSb, Co₂P, Zr₂Co, HfCo₂, FeGe, FeSi and Cr₃Si lay about 0.1 to 0.2 eV per atom above measured ones, but those of Pt's alloys with Cr or Fe (CrPt₃, FePt, FePt₃ and Fe₃Pt) lay about as far below.", "r²SCAN can give a metal moments that are too large, or that the real one lacks, and can choose the wrong order."], "structure": {"cell": {"a": 7.976, "c": 3.759}, "sites": [["Sr", "1a", 0, 0, 0], ["Fe", "2c", "1/3", "2/3", 0], ["Ga", "3f", 0.5, 0, 0], ["Ga", "6m", 0.2062, 0.4124, 0.5]], "relaxed_in": "r²SCAN", "before_relaxation": {"source": "a calculated one from the Alexandria database", "space_group": "P6/mmm", "cell": {"a": 8.006, "c": 3.848}, "sites": [["Sr", "1a", 0, 0, 0], ["Fe", "2c", "1/3", "2/3", 0], ["Ga", "3f", 0.5, 0, 0], ["Ga", "6m", 0.2089, 0.4178, 0.5]]}}, "values": {"formation_energy_eV_per_atom": -0.207, "energy_above_hull_meV_per_atom": 53, "cohesive_energy_eV_per_atom": 3.26, "band_gap_eV": 0.0, "states_at_fermi_level_per_eV_per_atom": 0.13, "unenhanced_sommerfeld_coefficient_mJ_per_K2_per_mol_of_atoms": 0.3, "density_g_per_cm3": 6.63, "volume_Å3_per_atom": 17.25, "magnetic_order": "antiferromagnetic", "kind_of_order_is_decided_in_this_method": true, "net_moment_μB_per_formula_unit": 0.0, "dimensions_of_bonding": 3, "is_polar": false, "nearest_neighbours_Å": {"Fe–Ga": 2.3, "Sr–Ga": 3.41}, "neighbours": {"Sr": "12 Ga at 3.41 Å and 2 Sr at 3.76 Å", "Fe": "9 Ga (3 at 2.30 and 6 at 2.57 Å) [tricapped trigonal prism]", "Ga1": "2 Fe at 2.30 Å (180° apart) and 8 Ga at 2.81 Å", "Ga2": "2 Fe at 2.57 Å, 8 Ga (4 at 2.81, 2 at 2.85 and 2 at 3.04 Å) and 2 Sr at 3.41 Å"}, "shortest_distances_of_other_pairs_Å": {"Fe–Fe": 3.76}, "lowest_mixture_of_other_formulas": [{"formula": "FeGa3", "space_group": "P4_2/mnm", "share_of_atoms": 0.467, "formation_energy_eV_per_atom": -0.103, "structure_is_from": "the Materials Project"}, {"formula": "SrGa4", "space_group": "I4/mmm", "share_of_atoms": 0.417, "formation_energy_eV_per_atom": -0.479, "structure_is_from": "the Materials Project"}, {"formula": "Fe3Ga4", "space_group": "C2/m", "share_of_atoms": 0.117, "formation_energy_eV_per_atom": -0.113, "structure_is_from": "the Materials Project"}], "energy_above_that_mixture_meV_per_atom": 53}, "notes_on_the_results": {"notes": ["The formation energy is relative to fcc Sr (ferromagnetic in r²SCAN, unlike the real metal; the moments lower that metal by about 8 meV per Sr atom), ferromagnetic bcc Fe and α-Ga."]}, "run_times": {"relaxation_and_ground_state": ["The learned potential PET-OMat, first guess at the structure, which DFT may not use (12 atoms): 10 s on 4 vCPUs (AMD EPYC).", "r²SCAN single point, 10 runs (12 atoms): from 11 s (250 k-points, light settings) to 28 s (225 k-points, spin-polarised, light settings) on 4 vCPUs (AMD EPYC), summing to 3.5 min.", "r²SCAN single point, 13 runs (spin-polarised): from 10 s (24 atoms, 5×5×5 k-mesh, light settings) to 34 s (24 atoms, 180 k-points, light settings) on 16 vCPUs, summing to 4.2 min.", "r²SCAN relaxation, 3 runs (12 atoms, spin-polarised): from 15 s to 27 s (both of those: 250 k-points, 6 steps) on 16 vCPUs (AMD EPYC), summing to 65 s.", "r²SCAN single point with band energies (12 atoms, 637 k-points, bands at 132 k-points, spin-polarised): 46 s on 16 vCPUs (AMD EPYC).", "Together these used 1.9 vCPU-hours."]}}